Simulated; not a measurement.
{"formula": "Au2HfAl", "space_group": "Fm-3m", "property": "relaxed structure and ground state", "method": {"name": "PBE", "program": "VASP 6.6.1", "in_general": "The crystal is relaxed with density functional theory in VASP, a plane-wave PAW code, using PBE, a GGA functional, with spin. DFT starts from a learned potential's guess (PET-MAD or PET-OMat) where that lies near the starting structure, and from the starting structure too where the guess goes far. A few collinear magnetic orders are tried wherever a moment survives, and the relaxation keeps the starting symmetry unless such an order lowers it. All this is at 0 K, for perfectly ordered crystals, without zero-point energy, spin–orbit coupling, a Hubbard U or long-range dispersion forces. VASP gives the energies, forces and stresses, and our own optimiser moves the atoms and the cell, with the stress corrected for the finite cutoff."}, "structure": {"cell": {"a": 6.617}, "sites": [["Au", "8c", 0.25, 0.25, 0.25], ["Hf", "4a", 0, 0, 0], ["Al", "4b", 0.5, 0.5, 0.5]], "relaxed_in": "PBE", "starting_structure": "a calculated one from the Materials Project", "before_relaxation": {"space_group": "Fm-3m", "cell": {"a": 6.624}, "sites": [["Au", "8c", 0.25, 0.25, 0.25], ["Hf", "4a", 0, 0, 0], ["Al", "4b", 0.5, 0.5, 0.5]]}}, "values": {"volume_Å3_per_atom": 18.11, "density_g_per_cm3": 13.74, "formation_energy_eV_per_atom": -0.508, "band_gap_eV": 0.0, "magnetic_order": "none"}, "notes_on_the_results": {"notes": ["Relaxed Au₂HfAl: space group Fm-3m, 4 atoms in the primitive cell, 18.11 Å³ per atom, 13.74 g/cm³", "Neighbours: Au has 4 Al at 2.87 Å, 4 Hf at 2.87 Å and 6 Au at 3.31 Å. Hf has 8 Au at 2.87 Å and 6 Al at 3.31 Å. Al has 8 Au at 2.87 Å and 6 Hf at 3.31 Å.", "Formation energy: −0.508 eV per atom, from fcc Au (space group Fm-3m), hcp Hf (space group P6_3/mmc) and fcc Al (space group Fm-3m).", "Magnetism: no moments. No lower state came from starting with parallel spins.", "Band gap (PBE): none, so it is a metal. The density of states at the Fermi level, averaged over about 0.1 eV, is 0.32 per eV per atom."]}, "run_times": {"this_calculation": ["VASP, PBE single point, 3 runs (4 atoms, light settings): from 14 s (7×7×7 k-mesh, spin-polarised) to 15 s (4×4×4 k-mesh, spin-polarised) on 16 vCPUs (AMD EPYC), summing to 43 s.", "The learned potential PET-OMat, finite-difference Hessian to precondition DFT's relaxation, 2 runs (4 atoms): 12 to 13 s each on 4 vCPUs (AMD EPYC).", "VASP, PBE relaxation, 2 runs (4 atoms, 2 steps): 29 s (7×7×7 k-mesh) and 54 s (12×12×12 k-mesh) on 16 vCPUs (AMD EPYC).", "VASP, PBE single point with band energies (4 atoms, 9×9×9 k-mesh, bands at 68 k-points): 32 s on 16 vCPUs (Intel Xeon).", "Together these used 44 vCPU-minutes."]}}